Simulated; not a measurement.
{"formula": "Mg2SiO4", "space_group": "P-3m1", "property": "point defect", "of": {"defect": "interstitial H"}, "method": {"name": "DD-RSH-CAM supercell at one k-point, with the atoms held where r²SCAN left them after a search in PBEsol, and corrected for its size", "program": "VASP 6.6.1, with our DFT code for the band gap and the permittivities, and pydefect 0.10.1 for the correction", "known_error": "Hydrogen's levels were 0.13 eV from measured ones on average in eight semiconductors, though in wide gaps it came out deep where a shallow state is also seen."}, "notes": ["Charges from +1 to −1 were calculated, in a supercell of 84 atoms whose images lie 9.6 Å apart. There, at one mean-value k-point, away from Γ, VASP relaxed twelve defect structures with PBEsol, and then, with r²SCAN, the best at each charge that the defect held. A relaxation stops, often at its first step in the second functional, once it is predicted to gain under 4 meV more in the first or 8 meV in the second, and that gain is counted. One that runs out of steps may have up to 50 meV left. The size correction (after Kumagai and Oba) uses a static permittivity of 6.7 to 7.9 by axis.", "Only its likeliest places were calculated, so a lower one may have been missed. Only the nearest neighbours are listed, so longer bonds may be left out.", "In our tests on nine oxides of Zn, Cd or main-group metals, DD-RSH-CAM's gap was always wider than the measured one, by 0.7 eV on average. So this gap may be too wide, and levels may lie nearer one edge or both than is given.", "The remaining notes are on the crystal's structure and ground state.", "A real form can lie above another if it is made at high pressure or temperature. DFT can also misrank two forms, as r²SCAN puts rutile above anatase, and hcp Co above bcc.", "The gap in r²SCAN is typically 20 to 30% too narrow, by our tests."], "structure": {"cell": {"a": 5.939, "c": 4.777}, "sites": [["Mg", "1a", 0, 0, 0], ["Mg", "3f", 0.5, 0, 0.5], ["Si", "2d", "1/3", "2/3", 0.073], ["O", "2d", "1/3", "2/3", 0.735], ["O", "6i", 0.1884, 0.8116, 0.2232]], "relaxed_in": "r²SCAN", "starting_structure": "a calculated one from the Materials Project"}, "values": {"host_band_gap_eV": 9.11, "stable_charges": [1, -1], "transition_levels": [{"charges": "+1/-1", "above_valence_band_eV": 6.61, "below_conduction_band_eV": 2.5}]}, "ground_state": {"method": "r²SCAN", "program": "our DFT code", "energy_above_hull_meV_per_atom": 66, "magnetic_order": "none"}, "notes_on_the_results": {"notes": ["VASP then ran DD-RSH-CAM on three of the defect's structures and on the perfect cell, with the atoms held. Those are the states that were stable in r²SCAN or might become so, and the hybrid hasn't tested any other charge. The valence-band top is the perfect cell's highest level, moved by r²SCAN's step from its k-point to the true top, and the gap of 9.1 eV is DD-RSH-CAM's by our DFT code. DD-RSH-CAM's share of exact exchange falls from 100% at short range to 37% at long range, which is the inverse of the crystal's electronic permittivity, and is half way between at 0.3 Å.", "As the Fermi level rises through the gap, the defect's charge goes from +1 to −1. (+1/−1) lies 6.61 eV above the valence-band top and 2.50 eV below the conduction-band bottom. It takes more than one electron at once (negative U), and there the charge 0 lies 1.37 eV higher.", "Counting from the valence-band top, the study from r²SCAN's energies, in HSE06's gap of 6.7 eV, has (+1/−1) at 4.74 eV. That puts (+1/−1) 1.93 eV below HSE06's conduction-band bottom.", "At a charge of +1, it has 1 O at 1.08 Å. At a charge of −1, it has 2 Si at 1.57 Å.", "The remaining notes are on the crystal's structure and ground state.", "The crystal lies 66 meV per atom above another structure of this formula, a measured one (COD 9014297) in space group Pnma."]}, "run_times": {"this_property": ["Our DFT code, r²SCAN DFPT permittivity and Born charges with their ground state (14 atoms, 80 k-points, further k-points of its own for the field's response): 7 s on 16 vCPUs (AMD EPYC).", "Our DFT code, RPA@r²SCAN dielectric matrix at one q-point with its ground state (14 atoms, 9 k-points, 1,310 empty bands, 150 eV screening cutoff): 17 s on 16 vCPUs (AMD EPYC).", "Our DFT code, DD-RSH-CAM single point (14 atoms, 48 k-points): 19 s on 16 vCPUs (AMD EPYC).", "Our DFT code, r²SCAN single point (14 atoms, 80 k-points): 6 s on 4 vCPUs (AMD EPYC).", "Our DFT code, HSE06 single point (14 atoms, 48 k-points): 13 s on 16 vCPUs (AMD EPYC).", "Our DFT code, r²SCAN single point with band energies (14 atoms, 150 k-points, bands at 4 k-points): 9 s on 4 vCPUs (AMD EPYC).", "Our DFT code, r²SCAN DFPT Γ-point phonons, permittivity and Born charges with their ground state (14 atoms, 80 k-points, further k-points of its own for the field's response): 19 s on 16 vCPUs (AMD EPYC).", "pydefect, finite-size charge corrections, 14 runs: 2 to 4 s each on 4 vCPUs, summing to 40 s.", "Its runs, timed or not, include those on the perfect crystal, and the semilocal search for the defect's structures."]}}